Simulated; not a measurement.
{"formula": "NaHgGaF6", "space_group": "P-31c", "property": "relaxed structure and formation energy", "method": {"name": "r²SCAN", "program": "dft", "known_error": "On oxides and halides in our tests, it missed measured formation enthalpies by 0.07 eV per atom and volumes by 1% on average. Its competing phases and elements may have used any of our builds. Put on one zero, their energies agreed within 0.13 meV per atom in nine of ten, but about one magnetic run in fifty ended in another state."}, "notes": ["A learned potential took the relaxation's first steps, and DFT finished it. No distortion of lower symmetry was looked for, except any that an order of spins or orbitals brings, so the crystal may be unstable against one.", "The values with spin–orbit coupling rest on a further run, with no atom moved. All the others leave it out.", "The hull is built from a list of measured and predicted phases of these elements, in the same method. Most of those were relaxed by a learned potential and then loosely by DFT, which in a few left the potential's cell as it was.", "The formation energy is relative to bcc Na, solid Hg, α-Ga and F₂ molecules.", "Our list of phases has no other structure of this formula, so none was compared.", "The gap of a halide in r²SCAN is typically 25 to 35% too narrow, by our tests.", "With spin–orbit coupling a gap in r²SCAN is usually too narrow, so it needn't be nearer the real one than the gap without."], "structure": {"cell": {"a": 5.617, "c": 9}, "sites": [["Na", "2b", 0, 0, 0], ["Hg", "2c", "1/3", "2/3", 0.25], ["Ga", "2d", "2/3", "1/3", 0.25], ["F", "12i", 0.0551, 0.383, 0.6326]], "relaxed_in": "r²SCAN", "before_relaxation": {"source": "a calculated one from the Alexandria database", "space_group": "P-31c", "cell": {"a": 5.707, "c": 9.339}, "sites": [["Na", "2b", 0, 0, 0], ["Hg", "2c", "1/3", "2/3", 0.25], ["Ga", "2d", "2/3", "1/3", 0.25], ["F", "12i", 0.0544, 0.3837, 0.6346]]}}, "values": {"formation_energy_eV_per_atom": -2.499, "energy_above_hull_meV_per_atom": 25, "cohesive_energy_eV_per_atom": 3.57, "band_gap_eV": 3.58, "gap_is_direct": true, "least_direct_gap_eV": 3.58, "density_g_per_cm3": 5.5, "volume_Å3_per_atom": 13.66, "magnetic_order": "none", "formation_energy_with_spin_orbit_eV_per_atom": -2.492, "band_gap_with_spin_orbit_eV": 3.4, "least_direct_gap_with_spin_orbit_eV": 3.4, "dimensions_of_bonding": 3, "is_polar": false, "nearest_neighbours_Å": {"Ga–F": 1.9, "Hg–F": 2.31, "Na–F": 2.34}, "neighbours": {"Na": "6 F at 2.34 Å [NaF₆ octahedron, angles 84 to 96°]", "Hg": "6 F at 2.31 Å [HgF₆ octahedron, angles 70 to 101°]", "Ga": "6 F at 1.90 Å [GaF₆ octahedron]", "F": "1 Ga at 1.90 Å, 1 Hg at 2.31 Å and 1 Na at 2.34 Å"}, "shortest_distances_of_other_pairs_Å": {"Hg–Ga": 3.24, "Na–Hg": 3.95, "Na–Ga": 3.95}, "lowest_mixture_of_other_formulas": [{"formula": "NaGaF4", "space_group": "Pbcn", "share_of_atoms": 0.667, "formation_energy_eV_per_atom": -2.979, "structure_is_by_analogy": true}, {"formula": "HgF2", "space_group": "Fm-3m", "share_of_atoms": 0.333, "formation_energy_eV_per_atom": -1.614, "structure_is_from": "the Materials Project"}], "energy_above_that_mixture_meV_per_atom": 25}, "notes_on_the_results": {"notes": ["Through its 6 F, Na shares corners with 6 Hg and 6 Ga. Through its 6 F, Hg shares edges with 3 Ga, and corners with 6 Na. Through its 6 F, Ga shares edges with 3 Hg, and corners with 6 Na.", "No moments survive from a start with parallel spins.", "The band gap is direct, at Γ."]}, "run_times": {"relaxation_and_ground_state": ["The learned potential PET-MAD, first guess at the structure, which DFT may not use (18 atoms): 9 s on 4 vCPUs (AMD EPYC).", "r²SCAN single point, 3 runs (18 atoms): from 7 s (24 k-points) to 15 s (196 k-points) on 4 vCPUs (Intel Xeon), summing to 34 s.", "r²SCAN relaxation (18 atoms, 48 k-points, 6 steps): 14 s on 4 vCPUs (Intel Xeon).", "r²SCAN single point with band energies (18 atoms, 48 k-points, bands at 51 k-points): 4 s on 16 vCPUs (AMD EPYC).", "r²SCAN single point with band energies (18 atoms, 48 k-points, bands at 3 k-points): 7 s on 4 vCPUs (Intel Xeon).", "r²SCAN+SOC single point with band energies, 2 runs (18 atoms, 24 k-points): 6 s (bands at 8 k-points) and 7 s (with a search for the band edges over many further k-points) on 16 vCPUs.", "Together these used 8.8 vCPU-minutes."]}}